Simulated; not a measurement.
{"formula": "ZrS2Br12", "space_group": "R-3m", "property": "band gap", "method": {"name": "HSE06, without phonons or spin–orbit coupling, but for the values that name the coupling", "program": "dft", "known_error": ""}, "notes": ["Coordinates of k are in the reciprocal axes of the conventional cell."], "caution": "The crystal's structure or ground state is in some doubt; see the notes after the results.", "structure": {"cell": {"a": 11.711, "c": 13.997}, "sites": [["Zr", "3a", 0, 0, 0], ["S", "6c", 0, 0, 0.2913], ["Br", "18h", 0.0997, 0.9003, 0.6416], ["Br", "18h", 0.1038, 0.8962, 0.1132]], "relaxed_in": "r²SCAN+rVV10", "starting_structure": "a calculated one, made by putting other elements into a structure from the Materials Project or the Crystallography Open Database and relaxing it with the learned potential PET-OMat"}, "values": {"band_gap_eV": 2.59, "gap_type": "indirect", "valence_top_at": "Γ", "conduction_bottom_at": "zone-boundary point k = (0, 1, 0.5)", "least_direct_gap_eV": 2.71, "least_direct_gap_at": "zone-boundary point k = (0, 1, 0.5)", "band_gap_with_spin_orbit_eV": 2.58}, "ground_state": {"method": "r²SCAN+rVV10", "program": "dft", "energy_above_hull_meV_per_atom": 22, "band_gap_eV": 1.91, "magnetic_order": "none"}, "notes_on_the_results": {"notes": ["The gap with spin–orbit coupling is HSE06's, less the 0.01 eV that the coupling takes from the gap in r²SCAN on this structure.", "The remaining notes are on the crystal's structure and ground state.", "The crystal's relaxation moved far from the starting structure."]}, "run_times": {"this_property": ["HSE06 single point with band energies (15 atoms, 3×3×3 k-mesh, bands at 3 k-points): 49 s on 16 vCPUs (Intel Xeon).", "r²SCAN single point, 2 runs (15 atoms): 10 s (3×3×3 k-mesh) and 17 s (108 k-points) on 4 vCPUs (Intel Xeon).", "r²SCAN single point with band energies (15 atoms, 3×3×3 k-mesh, bands at 28 k-points): 20 s on 16 vCPUs (Intel Xeon).", "r²SCAN single point with band energies (15 atoms, 3×3×3 k-mesh, bands at 19 k-points): 15 s on 4 vCPUs (Intel Xeon).", "r²SCAN+SOC single point with band energies (15 atoms, 3×3×3 k-mesh, with a search for the band edges over many further k-points): 14 s on 16 vCPUs (Intel Xeon).", "Together these used 25 vCPU-minutes.", "Of these, the runs added for a study of the band edges with spin–orbit coupling (methods run: r²SCAN, r²SCAN+SOC) used 12 vCPU-minutes.", "A calculation may also rest on runs that weren't added for it."]}}